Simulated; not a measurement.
{"material": "amorphous SiO₂/largely crystalline HfO₂ with an oxide layer of 75% Ga and 25% Ba", "family": "dipole layers between amorphous silica and largely crystalline hafnia", "design": {"dopant": "Ga", "codopant": "Ba", "share": 25}, "added_cations_1e14_per_cm2": {"Ba": 1.81, "Ga": 5.44}, "method": "Learned potentials made this structure. NEP89 quenched the two films, and PET-MAD relaxed them, and then, with every mass set to 25 u, melted the middle of the stack at 5000 K, held it at 3200 K for 4.5 ps, cooled it to 1400 K in 9 ps and then to 100 K, and relaxed it. r²SCAN at 500 eV (PAW, Γ point, dipole correction) then relaxed it for up to 12 steps, towards 0.12 eV/Å. Atoms tagged 0 stayed where the potentials put them, and those tagged 2 moved as one body. The undoped stacks' and crystalline oxides' values were calculated beforehand in the DFT code, with the same PAW files. A threshold shift is the vacuum step of a blank, which is the same stack with a layer of HfO₂, less this stack's.", "check_against_measurements": "This method missed its check: for six elements, differences between mean shifts were 0.32 V off, where 0.25 was allowed and predicting no change gives 0.44. That supports a large change's direction, and not its size. The other quantities are unchecked. No measured shift was compared for Ba. No measured shift was compared for Ga.", "limits": "There is no silicon channel, gate metal or fixed charge, and the layer was put at the interface by hand. The potentials have no explicit long-range electrostatics. PET-MAD's energies favour large dipoles more than r²SCAN's do, so it probably exaggerates differences between layers. The slab's free faces can set its gap. The melt's height is fixed by an assumed volume for each oxide, which the added thickness mostly repeats.", "note": "This is one small glass. Its step scatters from glass to glass by 0.6 to 1.2 V, depending on the layer, so only the mean of many is a prediction. A state's shares are as the DFT code divides it among the atoms, and another division would give other shares.", "zero_of_the_shifts": "The blank only adds HfO₂ to HfO₂, which should shift nothing, yet its vacuum step lies 0.26 ± 0.05 V from that of the stack with no layer, for an unknown cause. So the zero of these shifts is unsure by about that much, and those from the blank were mostly more negative than the measured ones.", "threshold_shift_of_all_cells_V": {"mean": -0.39, "standard_error": 0.079, "cells": 128, "mean_from_the_stack_with_no_layer": -0.126}, "r2SCAN": {"vacuum_step_hafnia_less_silica_eV": -0.583, "slab_gap_eV": 3.851, "highest_filled_state_shares": {"O": 0.95, "Si": 0.0, "Hf": 0.05, "Ga": 0.0, "Ba": 0.0}, "lowest_empty_state_shares": {"O": 0.55, "Si": 0.04, "Hf": 0.21, "Ga": 0.18, "Ba": 0.01}, "threshold_shift_V": -1.044, "largest_force_left_eV_per_angstrom": 0.079, "dopants": {"Ba": {"effective_coordination_number": 6.22, "oxygen_bond_angstrom": 2.734, "share_of_its_oxygens_on_Si": 0.71, "share_of_its_oxygens_on_Hf": 0.36}, "Ga": {"effective_coordination_number": 4.11, "oxygen_bond_angstrom": 1.871, "share_of_its_oxygens_on_Si": 0.5, "share_of_its_oxygens_on_Hf": 0.5}}, "Si_O_Si_bridges": 40, "oxygens_on_one_Si": 16, "O_O_bonds": 0}, "structure_from_the_learned_potentials": {"cell_angstrom": [10.5, 10.5, 29.0], "elements": "O O O Si O Si Si Si O O O O O O Si O Si Si O O O O O O Si O Si O O Si Si Si O Si O O O Si Si O O O O O O O O Si O O O Si O Si O O O O O O Si O Si O Si O Si O Si O Si O O O O O O O Hf O O O O O O Hf Hf Hf O Hf O Hf O O Hf O O O O O O O O O O Hf O O Hf O O O O Hf O Hf Hf O O O O Hf O Hf O O Hf O O O Hf Hf O O Hf Hf Hf Hf O Hf Hf O O Hf O Ga O Ba Ba O O Ga Ga Ga O O O Ga O O O O Ga", "tags": "1010001111111110011110001100010101011111001110111010111000000010011100001121121121221222111112221212112112221122111122222121122111112122222122211111111111111111111", "positions_angstrom": [[4.207, 1.034, 16.124], [4.009, 0.845, 5.898], [6.035, 5.734, 14.58], [4.506, 9.771, 6.013], [3.148, 3.468, 6.365], [2.521, 4.906, 6.962], [1.554, 3.388, 10.976], [9.412, 2.957, 9.381], [4.358, 1.126, 10.913], [6.58, 7.565, 12.933], [4.991, 4.398, 16.306], [10.165, 0.221, 12.064], [1.848, 4.648, 11.975], [7.889, 9.742, 12.533], [5.383, 4.4, 11.445], [4.399, 2.02, 8.258], [7.486, 9.611, 6.204], [4.335, 2.364, 9.846], [8.052, 4.25, 15.904], [2.706, 2.739, 14.658], [5.289, 9.861, 12.632], [7.993, 0.663, 6.063], [10.472, 0.589, 6.448], [8.596, 8.468, 5.79], [4.739, 10.09, 11.112], [4.726, 5.595, 10.579], [9.773, 7.464, 6.346], [3.448, 8.718, 5.302], [9.188, 4.302, 8.475], [2.81, 1.906, 16.072], [3.411, 1.947, 6.961], [6.618, 9.132, 13.291], [0.634, 7.739, 5.456], [4.629, 5.746, 15.445], [2.069, 1.305, 7.619], [3.26, 9.407, 11.048], [3.138, 7.315, 9.654], [9.335, 9.358, 11.907], [1.008, 7.748, 13.519], [8.713, 2.657, 10.784], [2.666, 6.396, 6.254], [0.243, 10.16, 8.843], [9.058, 8.845, 10.356], [2.945, 3.056, 10.221], [3.155, 5.477, 14.774], [9.349, 5.873, 6.273], [5.822, 9.724, 9.999], [2.382, 8.033, 10.855], [0.921, 8.138, 10.246], [8.902, 1.745, 8.341], [5.612, 3.248, 10.313], [9.834, 4.478, 6.987], [1.619, 8.927, 14.487], [7.025, 6.049, 13.292], [0.493, 3.27, 9.754], [1.863, 9.152, 7.142], [10.144, 7.732, 7.923], [6.03, 9.548, 5.432], [9.42, 3.087, 6.182], [0.948, 4.583, 7.136], [9.185, 1.55, 6.741], [3.348, 5.159, 8.319], [4.304, 6.322, 9.223], [7.209, 9.273, 7.767], [2.166, 7.961, 6.028], [6.733, 5.024, 12.082], [10.27, 8.673, 9.271], [8.55, 5.877, 13.716], [1.078, 0.036, 7.503], [4.611, 9.432, 7.611], [5.838, 8.989, 8.565], [5.655, 7.423, 8.954], [0.46, 4.189, 20.077], [0.753, 6.394, 14.325], [1.561, 4.164, 23.646], [4.532, 3.848, 12.702], [0.399, 7.687, 19.85], [4.0, 0.655, 23.696], [9.549, 0.705, 18.411], [8.117, 4.948, 18.392], [1.596, 2.418, 21.689], [8.476, 9.532, 17.578], [1.56, 0.664, 23.642], [6.813, 7.659, 23.647], [0.496, 0.66, 20.062], [5.438, 4.158, 22.173], [0.19, 4.161, 22.17], [8.106, 5.907, 23.27], [8.211, 7.63, 19.444], [4.503, 4.057, 18.316], [6.699, 9.538, 14.864], [1.664, 5.821, 19.536], [2.796, 2.794, 17.469], [4.003, 4.157, 23.697], [5.438, 0.656, 22.174], [9.251, 0.66, 23.698], [8.304, 0.409, 19.831], [1.598, 9.409, 21.688], [8.509, 2.017, 17.266], [9.254, 4.159, 23.696], [5.409, 2.328, 18.133], [0.435, 9.632, 18.04], [9.569, 2.412, 21.88], [1.636, 0.748, 15.979], [8.068, 7.213, 16.605], [8.104, 9.407, 23.272], [9.574, 9.412, 21.883], [4.321, 2.407, 21.883], [7.054, 9.428, 19.604], [2.948, 4.141, 19.663], [6.848, 5.91, 21.687], [9.572, 5.91, 21.877], [2.922, 5.892, 17.744], [1.408, 5.867, 16.145], [5.806, 9.241, 17.764], [9.475, 3.784, 17.457], [8.103, 2.409, 23.273], [4.323, 9.406, 21.88], [6.849, 9.404, 21.689], [6.812, 4.161, 23.643], [1.562, 7.658, 23.64], [4.542, 0.565, 18.203], [1.599, 5.906, 21.684], [9.769, 7.79, 18.081], [0.118, 4.304, 15.775], [4.323, 5.907, 21.88], [0.187, 0.663, 22.173], [2.918, 0.751, 19.387], [0.263, 2.403, 18.189], [5.774, 6.019, 17.984], [1.828, 9.451, 19.572], [1.699, 2.497, 19.561], [9.254, 7.657, 23.693], [5.511, 0.204, 19.929], [0.19, 7.658, 22.168], [5.441, 7.656, 22.173], [2.854, 5.906, 23.269], [2.853, 2.409, 23.271], [4.003, 7.656, 23.697], [6.941, 5.968, 19.681], [2.854, 9.406, 23.271], [6.846, 2.408, 21.69], [6.81, 0.658, 23.643], [4.303, 7.592, 18.163], [3.09, 9.282, 17.686], [9.277, 4.372, 14.414], [1.029, 2.313, 12.069], [6.577, 2.156, 15.4], [2.297, 0.506, 13.183], [2.177, 7.523, 12.37], [5.614, 4.434, 20.005], [9.673, 2.006, 12.193], [7.163, 5.611, 16.718], [7.139, 8.813, 16.464], [0.839, 7.72, 16.649], [0.212, 5.734, 17.952], [4.541, 7.215, 16.112], [1.675, 9.413, 16.338], [5.63, 7.647, 19.955], [10.138, 8.249, 12.787], [2.91, 7.638, 19.663], [9.002, 2.722, 13.725], [2.884, 4.169, 13.431]]}, "structure_after_r2SCAN": {"cell_angstrom": [10.5, 10.5, 29.0], "elements": "O O O Si O Si Si Si O O O O O O Si O Si Si O O O O O O Si O Si O O Si Si Si O Si O O O Si Si O O O O O O O O Si O O O Si O Si O O O O O O Si O Si O Si O Si O Si O Si O O O O O O O Hf O O O O O O Hf Hf Hf O Hf O Hf O O Hf O O O O O O O O O O Hf O O Hf O O O O Hf O Hf Hf O O O O Hf O Hf O O Hf O O O Hf Hf O O Hf Hf Hf Hf O Hf Hf O O Hf O Ga O Ba Ba O O Ga Ga Ga O O O Ga O O O O Ga", "tags": "1010001111111110011110001100010101011111001110111010111000000010011100001121121121221222111112221212112112221122111122222121122111112122222122211111111111111111111", "positions_angstrom": [[4.01, 0.856, 15.956], [4.009, 0.845, 5.898], [5.912, 5.724, 14.45], [4.506, 9.771, 6.013], [3.148, 3.468, 6.365], [2.521, 4.906, 6.962], [1.506, 3.322, 10.912], [9.39, 2.95, 9.365], [4.344, 1.121, 10.922], [6.597, 7.49, 12.77], [4.902, 4.287, 16.135], [10.129, 0.128, 11.98], [1.771, 4.604, 11.88], [7.825, 9.722, 12.481], [5.327, 4.372, 11.41], [4.399, 2.02, 8.258], [7.486, 9.611, 6.204], [4.31, 2.342, 9.839], [7.878, 4.07, 15.768], [2.565, 2.605, 14.518], [5.218, 9.759, 12.571], [7.993, 0.663, 6.063], [10.472, 0.589, 6.448], [8.596, 8.468, 5.79], [4.697, 10.074, 11.064], [4.688, 5.607, 10.584], [9.773, 7.464, 6.346], [3.448, 8.718, 5.302], [9.188, 4.302, 8.475], [2.628, 1.75, 15.918], [3.411, 1.947, 6.961], [6.56, 9.04, 13.193], [0.634, 7.739, 5.456], [4.498, 5.644, 15.297], [2.069, 1.305, 7.619], [3.221, 9.399, 10.945], [3.1, 7.304, 9.596], [9.252, 9.294, 11.836], [0.882, 7.639, 13.406], [8.687, 2.675, 10.766], [2.666, 6.396, 6.254], [0.243, 10.16, 8.843], [8.979, 8.824, 10.276], [2.906, 3.007, 10.175], [3.023, 5.346, 14.659], [9.349, 5.873, 6.273], [5.817, 9.746, 9.978], [2.342, 8.019, 10.795], [0.873, 8.128, 10.22], [8.902, 1.745, 8.341], [5.575, 3.251, 10.262], [9.834, 4.478, 6.987], [1.402, 8.826, 14.398], [6.976, 5.979, 13.212], [0.482, 3.18, 9.674], [1.863, 9.152, 7.142], [10.144, 7.732, 7.923], [6.03, 9.548, 5.432], [9.42, 3.087, 6.182], [0.948, 4.583, 7.136], [9.185, 1.55, 6.741], [3.348, 5.159, 8.319], [4.295, 6.324, 9.217], [7.209, 9.273, 7.767], [2.166, 7.961, 6.028], [6.705, 4.932, 12.022], [10.235, 8.681, 9.252], [8.481, 5.765, 13.673], [1.078, 0.036, 7.503], [4.611, 9.432, 7.611], [5.838, 8.989, 8.565], [5.655, 7.423, 8.954], [0.193, 3.997, 19.89], [0.658, 6.26, 14.172], [1.287, 3.963, 23.475], [4.452, 3.801, 12.636], [0.142, 7.512, 19.689], [3.726, 0.454, 23.525], [9.307, 0.523, 18.254], [7.896, 4.748, 18.262], [1.322, 2.216, 21.518], [8.282, 9.348, 17.408], [1.286, 0.463, 23.472], [6.539, 7.458, 23.476], [0.245, 0.461, 19.897], [5.164, 3.957, 22.002], [-0.084, 3.96, 22.0], [7.832, 5.706, 23.1], [7.968, 7.451, 19.276], [4.283, 3.897, 18.147], [6.58, 9.391, 14.768], [1.433, 5.625, 19.377], [2.607, 2.641, 17.302], [3.729, 3.956, 23.526], [5.163, 0.455, 22.003], [8.977, 0.459, 23.528], [8.062, 0.216, 19.674], [1.324, 9.208, 21.518], [8.282, 1.858, 17.144], [8.98, 3.958, 23.525], [5.181, 2.162, 17.956], [0.223, 9.463, 17.867], [9.295, 2.211, 21.71], [1.448, 0.611, 15.83], [7.858, 7.004, 16.477], [7.83, 9.206, 23.101], [9.3, 9.211, 21.712], [4.047, 2.206, 21.712], [6.82, 9.24, 19.461], [2.703, 3.958, 19.502], [6.574, 5.708, 21.516], [9.298, 5.708, 21.706], [2.739, 5.697, 17.592], [1.244, 5.702, 15.996], [5.6, 9.073, 17.62], [9.294, 3.613, 17.336], [7.829, 2.208, 23.102], [4.049, 9.205, 21.71], [6.575, 9.202, 21.519], [6.538, 3.96, 23.472], [1.288, 7.457, 23.469], [4.313, 0.396, 18.057], [1.325, 5.705, 21.513], [9.554, 7.594, 17.921], [-0.036, 4.132, 15.649], [4.049, 5.706, 21.709], [-0.087, 0.462, 22.002], [2.681, 0.582, 19.235], [0.069, 2.2, 18.01], [5.564, 5.869, 17.839], [1.588, 9.276, 19.419], [1.47, 2.308, 19.41], [8.98, 7.456, 23.522], [5.262, 0.017, 19.768], [-0.084, 7.457, 21.997], [5.167, 7.455, 22.002], [2.58, 5.705, 23.098], [2.579, 2.207, 23.101], [3.729, 7.455, 23.526], [6.716, 5.792, 19.527], [2.58, 9.204, 23.1], [6.572, 2.206, 21.519], [6.536, 0.457, 23.472], [4.081, 7.422, 18.023], [2.887, 9.13, 17.552], [9.12, 4.202, 14.316], [0.981, 2.252, 12.011], [6.419, 1.946, 15.296], [2.197, 0.358, 13.104], [2.126, 7.515, 12.31], [5.365, 4.256, 19.828], [9.629, 1.908, 12.127], [6.946, 5.397, 16.587], [6.932, 8.599, 16.351], [0.681, 7.538, 16.531], [-0.005, 5.559, 17.79], [4.352, 7.099, 15.979], [1.448, 9.276, 16.23], [5.377, 7.457, 19.803], [10.008, 8.122, 12.666], [2.65, 7.45, 19.492], [8.882, 2.545, 13.646], [2.77, 4.049, 13.327]]}, "run_times": ["melt and quench of 2 cells with the learned potential PET-MAD, 64 runs (163 atoms): 2,168 to 7,586 s each on 4 vCPUs (AMD EPYC, Intel Xeon).", "r²SCAN relaxation, 128 runs (163 atoms): 116 to 710 s each on 16 vCPUs (AMD EPYC, Intel Xeon).", "HSE06 single point, 4 runs (163 atoms): 454 to 679 s each on 16 vCPUs (AMD EPYC)."]}